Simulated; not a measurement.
{"formula": "InGa3As4", "space_group": "P-43m", "property": "Raman spectrum", "method": {"name": "harmonic modes at Γ, from force constants by displacements in r²SCAN+rVV10, and Born charges and Raman tensors by perturbation theory in r²SCAN, with Placzek's formula for a powder's areas at 532 nm and 300 K, off resonance", "program": "The DFT code, with our own scripts for the modes, their symmetries and their areas", "known_error": "In our tests on 40 insulators, half of 110 measured Raman lines were met within 1.4%, and nine in ten within 7%."}, "notes": ["Strongest means of largest area. Widths aren't calculated, and a narrow line may stand taller.", "Only a few kinds of bond are examined in naming a mode's motion, so it may also stretch others."], "caution": "Some of these results are doubtful; see the notes after them.", "values": {"lines_allowed_by_symmetry": 6, "strongest_line_cm-1": null, "strongest_line_percent_of_area": null, "strongest_line_efficiency_1e-9_per_cm_per_sr": null, "total_efficiency_1e-9_per_cm_per_sr": null, "lines": [{"frequency_cm-1": 65, "symmetry": "T2", "area_percent_of_strongest": null, "kinetic_energy_and_motion": "In 38%, As 37%, Ga 25%"}, {"frequency_cm-1": 212, "symmetry": "E", "area_percent_of_strongest": null, "kinetic_energy_and_motion": "As 100%"}, {"frequency_cm-1": 217, "symmetry": "T2", "area_percent_of_strongest": null, "kinetic_energy_and_motion": "Ga 55%, In 33%"}, {"frequency_cm-1": 225, "symmetry": "A1", "area_percent_of_strongest": null, "kinetic_energy_and_motion": "As 100%; stretches In–As"}, {"frequency_cm-1": 244, "symmetry": "T2", "area_percent_of_strongest": null, "kinetic_energy_and_motion": "As 54%, Ga 36%"}, {"frequency_cm-1": 255, "symmetry": "T2", "area_percent_of_strongest": null, "kinetic_energy_and_motion": "Ga 51%, As 48%; stretches Ga–As"}], "optical_modes_by_where_symmetry_allows_them": {"Raman": "A1 + E", "Raman and infrared": "4T2", "neither Raman nor infrared": "2T1"}, "mean_electronic_permittivity": 12.05}, "structure": {"cell": {"a": 5.757}, "sites": [["In", "1a", 0, 0, 0], ["Ga", "3c", 0, 0.5, 0.5], ["As", "4e", 0.2596, 0.2596, 0.2596]], "relaxed_in": "r²SCAN+rVV10", "starting_structure": "an ordered model of a disordered alloy, made by putting other elements into a structure from the Materials Project or the Crystallography Open Database and relaxing it with the learned potential PET-OMat"}, "ground_state": {"method": "r²SCAN+rVV10", "program": "dft", "energy_above_hull_meV_per_atom": 20, "magnetic_order": "none"}, "notes_on_the_results": {"notes": ["In r²SCAN+rVV10 the least direct gap is only 0.62 eV, under our limit of 0.7 eV, below which a response of third order depends strongly on the gap, and may not be converged. So the lines' areas are unsettled, and nothing that rests on them counts as a value.", "By the unsettled areas, the line of largest area, at 255 cm⁻¹ and of symmetry T2, has an efficiency of 8092 × 10⁻⁹ per cm and steradian, and 73% of the area of all the transverse lines. Together, they have 11139 × 10⁻⁹ per cm and steradian.", "With a least direct gap of only 0.62 eV in r²SCAN+rVV10, the Raman strengths are rough, and in our test a gap of 1.2 eV gave ZnO the wrong strongest line. They grow fast as a gap narrows, so any error in the gap shows in them, and a laser of 2.33 eV that is near the real gap, or above it, gives other strengths, by resonance.", "Polar modes are given at their transverse frequencies, with only the Raman area that is scattered within about 15 cm⁻¹ of those. Their longitudinal and oblique waves scatter at other frequencies, up to 276 cm⁻¹, and are left out of the lines, the total and the shares.", "A separate calculation of its harmonic spectrum, by frozen waves, found no imaginary mode at its own wavevectors.", "The remaining notes are on the crystal's structure and ground state.", "At its size, the gap in r²SCAN+rVV10 is typically 20 to 40% too narrow, by our tests, and can be under half the real one."]}, "run_times": {"this_property": ["r²SCAN+rVV10 finite-difference Γ-point phonons with their ground state (8 atoms, 256 k-points): 28 s on 16 vCPUs (AMD EPYC).", "r²SCAN DFPT permittivity and Born charges with their ground state (8 atoms, 256 k-points, further k-points of its own for the field's response): 20 s on 16 vCPUs (AMD EPYC).", "r²SCAN DFPT Raman tensors and χ⁽²⁾ with their ground state (8 atoms, 4×4×4 k-mesh, 9×9×9 k-mesh for the density and further k-points of its own for the field's response): 2.9 min on 16 vCPUs (AMD EPYC).", "Together these used 59 vCPU-minutes."]}}